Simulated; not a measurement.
{"formula": "CsPaTeO6", "space_group": "Imma", "property": "elastic stiffness", "method": {"name": "r²SCAN, from the stresses under strains of about 1% with the atoms relaxed, at 0 K", "program": "dft", "known_error": "In our tests of r²SCAN on semiconductors and insulators without moments, the bulk modulus was typically 6% from the measured one (167 crystals), and the shear modulus 4%, mostly too high (57), but no tested crystal had Pa."}, "notes": ["The constants are the independent ones, in Voigt's notation, with x along a and y in the plane of a and b.", "The first three moduli are a polycrystal's, as Hill's means of Reuss's and Voigt's bounds, and they give the sound speeds and the Debye temperature. The hydrostatic bulk modulus is a single crystal's, in the limit of zero pressure. The minimum conductivity is Cahill's estimate of what vibrations alone would carry in the same solid fully disordered, at high temperature, and isn't the crystal's.", "An elastically stable crystal can still have unstable vibrations.", "The values leave out spin–orbit coupling.", "The remaining notes are on the crystal's structure and ground state.", "Few compounds of Pa have been made, so a missing competing phase is likelier than usual.", "Where empty 5f levels set the gap, that in r²SCAN can be far narrower than a hybrid functional's, and we haven't tested it against measurement.", "With spin–orbit coupling a gap in r²SCAN is usually too narrow, so it needn't be nearer the real one than the gap without."], "structure": {"cell": {"a": 7.39, "b": 7.933, "c": 10.935}, "sites": [["Cs", "4e", 0, 0.25, 0.6149], ["Pa", "4a", 0, 0, 0], ["Te", "4c", 0.25, 0.25, 0.25], ["O", "4e", 0, 0.25, 0.3083], ["O", "4e", 0, 0.25, 0.9269], ["O", "16j", 0.2044, 0.0789, 0.1312]], "relaxed_in": "r²SCAN", "starting_structure": "a calculated one from the Alexandria database"}, "values": {"bulk_modulus_GPa": 95.9, "shear_modulus_GPa": 58.4, "young_modulus_GPa": 146, "poisson_ratio": 0.25, "elastically_stable": true, "elastic_constants_GPa": {"C11": 200, "C12": 44.4, "C13": 73.4, "C22": 163, "C23": 57.9, "C33": 154, "C44": 55.8, "C55": 78.2, "C66": 50.5}, "density_g_per_cm3": 6.09, "hydrostatic_bulk_modulus_GPa": 95.3, "bulk_modulus_bounds_GPa": [95.3, 96.5], "shear_modulus_bounds_GPa": [57.2, 59.7], "universal_anisotropy_index": 0.22, "bulk_over_shear_modulus": 1.64, "young_moduli_along_x_y_z_GPa": [163, 140, 116], "linear_compressibilities_along_x_y_z_per_TPa": [2.76, 4.09, 3.64], "longitudinal_sound_speed_km_per_s": 5.34, "transverse_sound_speed_km_per_s": 3.1, "mean_sound_speed_km_per_s": 3.44, "debye_temperature_K": 392, "minimum_lattice_thermal_conductivity_W_per_m_K": 0.94}, "ground_state": {"method": "r²SCAN", "program": "dft", "energy_above_hull_meV_per_atom": 0, "magnetic_order": "none"}, "run_times": {"this_property": ["r²SCAN relaxation in a fixed cell for the elastic constants, 7 runs (18 atoms, 72 k-points): from 8 s (1 step) to 28 s (5 steps) on 16 vCPUs, summing to 2.2 min."]}}